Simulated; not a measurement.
{"formula": "GdVO3", "space_group": "Pc", "property": "Mössbauer parameters", "of": {"nucleus": "155Gd"}, "method": {"name": "r²SCAN", "program": "dft", "known_error": "In our tests its isomer shifts missed 17 measured ones by 0.02 mm/s on average, of a range of 0.7."}, "notes": ["The parameters are for atoms at rest. Velocities are for the γ ray of 86.5 keV. They are calculated without the U, on the structure and in the magnetic order that r²SCAN+U gave. The coupling is eQVzz, for the ground level's tabulated quadrupole moment Q of +1270 mb (Stone, IAEA, INDC(NDS)-0833, 2021).", "The isomer shift is against a source in SmPd₃, from the density at the nucleus by a straight line that is fitted to the measured shifts of 17 sites. Thirteen of those sites are in closely related silicides, and none is in an oxide. In our tests on three metals, Vzz was 0.4 to 1.6 times the measured one.", "Spin–orbit coupling is left out, which can move the gradients at and beside Gd. In our tests it moved some heavy elements' by next to nothing, and Bi's in Bi₂Se₃ by over half.", "The gradients are those of the magnetic state, whose order, uneven filling of the orbitals or slight distortion can give a site a gradient or an asymmetry that the structure's symmetry forbids.", "The remaining notes are on the crystal's structure and ground state.", "In our tests on oxides, the gap in r²SCAN with a U missed measured ones by 0.5 eV on average, and was about as often too wide as too narrow.", "r²SCAN+U can choose the wrong magnetic order, or give one to a crystal that really has none.", "With a U, an order of the d orbitals can distort a crystal far more than it really does."], "caution": "The crystal's structure or ground state is in some doubt; see the notes after the results.", "values": {"sites": {"Gd": {"isomer_shift_mm_per_s": 0.67, "quadrupole_coupling_mm_per_s": 6.25, "Vzz_1e21_V_per_m2": 14.2, "asymmetry": 0.27, "Vzz_axis": "at 16° to its shortest bond (to O)"}}}, "structure": {"cell": {"a": 3.996, "b": 3.893, "c": 7.714, "beta": 90.51}, "sites": [["Gd", "2a", 0, 0.1117, 0], ["V", "2a", 0.4984, 0.4467, 0.2988], ["O", "2a", 0.4934, 0.4716, 0.0525], ["O", "2a", 0.4992, 0.0408, 0.815], ["O", "2a", 0.9974, 0.4175, 0.315]], "relaxed_in": "r²SCAN+U (U = 1 eV on V)", "starting_structure": "a calculated one from the Open Quantum Materials Database"}, "ground_state": {"method": "r²SCAN+U", "program": "dft", "energy_above_hull_meV_per_atom": 196, "magnetic_order": "antiferromagnetic"}, "notes_on_the_results": {"notes": ["No hyperfine field is given, since in our tests at Eu and Gd its contact part was 3 to 8 times the whole measured field.", "The remaining notes are on the crystal's structure and ground state.", "The crystal's structure is within 0.1 Å of space group Pmc2_1.", "The crystal's relaxation began in space group P4mm with 5 atoms in the primitive cell, and didn't keep that symmetry.", "The crystal lies 196 meV per atom above another structure of this formula, one from the Materials Project in space group Pnma.", "The electrons with a U may settle in several states, and this is the lowest that a search found in this cell."]}, "run_times": {"this_property": ["r²SCAN single point, 2 runs (20 atoms, spin-polarised): 48 s (36 k-points) and 2.6 min (150 k-points) on 16 vCPUs (AMD EPYC).", "r²SCAN single point with electric field gradients (20 atoms, 150 k-points, spin-polarised): 2.5 min on 16 vCPUs (AMD EPYC).", "Together these used 95 vCPU-minutes."]}}